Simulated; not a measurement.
{"formula": "C11H15NO7S2V", "space_group": "P-1", "property": "magnetic ground state among collinear orders", "method": {"name": "r²SCAN+rVV10", "program": "dft", "known_error": "On insulators without a U in our tests, it told rightly whether a magnet has a net moment or is an antiferromagnet in 124 of 135, missed measured ordered moments by 0.4 μB on average, and gave an order to 9 of 22 that really have none. Its competing phases and elements may have used any of our builds. Put on one zero, their energies agreed within 0.13 meV per atom in nine of ten, but about one magnetic run in fifty ended in another state."}, "notes": ["The moments are spins alone, and a site's is that within a sphere whose radius is about 0.4 of its atom's shortest bond.", "A label such as O1 counts that element's sites, in the structure's order.", "Without a U, the gap in r²SCAN+rVV10 of a compound with moments on an open d shell can be several times too narrow."], "caution": "Some of these results are doubtful; see the notes after them.", "values": {"magnetic_order": "ferromagnetic", "kind_of_order_is_decided_in_this_method": false, "net_moment_μB_per_formula_unit": 1.0, "magnetisation_T": 0.032, "site_moments_μB": {"V": 0.69, "O1": -0.1}, "list_of_orders": [{"order": "spins opposed in none of the V–V pairs at 5.50 Å, none at 7.13 Å, all at 7.61 Å and all at 8.25 Å", "energy_meV_per_magnetic_atom": -0.1}, {"order": "spins opposed in none of the V–V pairs at 5.50 Å, all at 7.13 Å, all at 7.61 Å and all at 8.25 Å", "energy_meV_per_magnetic_atom": -0.1}, {"order": "spins opposed in all of the V–V pairs at 5.50 Å, none at 7.13 Å, all at 7.61 Å and all at 8.25 Å", "energy_meV_per_magnetic_atom": -0.1}, {"order": "spins opposed in all of the V–V pairs at 5.50 Å, all at 7.13 Å, all at 7.61 Å and all at 8.25 Å", "energy_meV_per_magnetic_atom": -0.1}, {"order": "parallel spins", "energy_meV_per_magnetic_atom": 0}]}, "structure": {"cell": {"a": 8.245, "b": 9.044, "c": 11.21, "alpha": 82.39, "beta": 68.68, "gamma": 70.34}, "sites": [["N", "2i", 0.1965, 0.0848, 0.263], ["H", "2i", 0.0106, 0.3063, 0.8776], ["H", "2i", 0.0264, 0.785, 0.3588], ["H", "2i", 0.1045, 0.8394, 0.0676], ["H", "2i", 0.1288, 0.1114, 0.9246], ["H", "2i", 0.2167, 0.4918, 0.9817], ["H", "2i", 0.2248, 0.3086, 0.6602], ["H", "2i", 0.2921, 0.098, 0.6462], ["H", "2i", 0.3127, 0.5065, 0.8105], ["H", "2i", 0.3219, 0.489, 0.4815], ["H", "2i", 0.3387, 0.6464, 0.2197], ["H", "2i", 0.3756, 0.6036, 0.9084], ["H", "2i", 0.4346, 0.432, 0.3172], ["H", "2i", 0.4646, 0.189, 0.6185], ["H", "2i", 0.4325, 0.2068, 0.8845], ["H", "2i", 0.4377, 0.6297, 0.5758], ["V", "2i", 0.1088, 0.3374, 0.2792], ["C", "2i", 0.0016, 0.795, 0.0591], ["C", "2i", 0.074, 0.0109, 0.3213], ["C", "2i", 0.1104, 0.8748, 0.6088], ["C", "2i", 0.1224, 0.8492, 0.3106], ["C", "2i", 0.2671, 0.5657, 0.901], ["C", "2i", 0.3014, 0.7712, 0.2343], ["C", "2i", 0.3313, 0.2036, 0.6123], ["C", "2i", 0.3684, 0.0128, 0.1943], ["C", "2i", 0.4278, 0.3986, 0.4152], ["C", "2i", 0.4281, 0.8517, 0.1756], ["C", "2i", 0.4757, 0.1274, 0.1441], ["O", "2i", 0.0537, 0.5263, 0.279], ["O", "2i", 0.066, 0.3249, 0.1111], ["O", "2i", 0.1139, 0.7286, 0.6243], ["O", "2i", 0.1659, 0.2832, 0.4423], ["O", "2i", 0.2425, 0.919, 0.5454], ["O", "2i", 0.3601, 0.9157, 0.9191], ["O", "2i", 0.3781, 0.272, 0.1751], ["S", "2i", 0.0819, 0.7383, 0.897], ["S", "2i", 0.3632, 0.2241, 0.4458]], "relaxed_in": "r²SCAN+rVV10", "starting_structure": "a measured one from the Crystallography Open Database"}, "ground_state": {"method": "r²SCAN+rVV10", "program": "dft", "energy_above_hull_meV_per_atom": 201}, "notes_on_the_results": {"notes": ["By their coarse meshes of k-points, the list's energies can be several meV off.", "The lowest orders that were compared lie within 1 meV per magnetic atom of each other, so in this method the crystal would order only below about 10 K, if at all, unless other pairs of spins couple more strongly.", "The magnetic order is undecided, since the lowest states are too close to rank with confidence. One of them has opposed spins and no net moment, and the values are for another.", "This is the lowest state found from 17 collinear starts. The list's distances and energies, per V, are from rougher runs with fewer k-points, on the structure relaxed from parallel spins. The differences below zero are too small for those runs to tell, and the lowest had no final run. In the rougher runs, an opposed order at −0.1 meV per V has a gap in r²SCAN+rVV10 that is 0.06 eV wider than parallel spins'. The list leaves out further states, from −0.1 up."]}}